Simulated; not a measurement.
{"formula": "La2OTe2", "space_group": "Ibam", "property": "band gap", "method": {"name": "HSE06, without phonons or spin–orbit coupling, but for the values that name the coupling", "program": "dft", "known_error": "In our tests on 27 semiconductors to which it gave under 1 eV, HSE06 missed the measured gap by 0.2 eV on average."}, "notes": ["The change that spin–orbit coupling makes to the gap is from HSE06 made self-consistent with it.", "In our tests on 16 gaps under 4 eV, HSE06 with the coupling was 0.2 eV narrower than measured on average, and it can be 1 eV narrower in an ionic crystal.", "Coordinates of k are in the reciprocal axes of the conventional cell."], "structure": {"cell": {"a": 6.837, "b": 12.998, "c": 6.313}, "sites": [["La", "8j", 0.1872, 0.0998, 0], ["O", "4a", 0, 0, 0.25], ["Te", "8j", 0.1719, 0.3521, 0]], "relaxed_in": "r²SCAN+rVV10", "starting_structure": "a calculated one from the Alexandria database"}, "values": {"band_gap_eV": 0.82, "gap_type": "indirect", "valence_top_at": "Γ", "conduction_bottom_at": "zone-boundary point k = (0, 1, 0)", "least_direct_gap_eV": 1.25, "least_direct_gap_at": "zone-boundary point k = (0, 1, 0)", "band_gap_with_spin_orbit_eV": 0.58, "least_direct_gap_with_spin_orbit_eV": 1.1}, "ground_state": {"method": "r²SCAN+rVV10", "program": "dft", "energy_above_hull_meV_per_atom": 45, "band_gap_eV": 0.54, "band_gap_with_spin_orbit_eV": 0.34, "magnetic_order": "none"}, "run_times": {"this_property": ["HSE06 single point with band energies (10 atoms, 75 k-points, bands at 1 k-point): 26 s on 16 vCPUs (AMD EPYC).", "HSE06 single point (10 atoms, 16 k-points): 9 s on 16 vCPUs (AMD EPYC).", "HSE06+SOC single point (10 atoms, 16 k-points): 49 s on 16 vCPUs (AMD EPYC).", "Together these used 22 vCPU-minutes."]}}